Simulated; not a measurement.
{"formula": "Pd2Cu5Al", "space_group": "Pbam", "property": "optical response and colour of a metal", "method": {"name": "r²SCAN", "program": "dft", "known_error": "In our tests on 21 metals, its reflectance near 633 nm missed the measured one by 4 percentage points in the median, but by 19 to 28 in copper, TiN and AuAl₂, and in an earlier test by 38 in VN."}, "notes": ["The spectrum is that of independent particles, without local fields or spin–orbit coupling. The free electrons' damping isn't calculated, but taken as 0.1 eV. The transitions between bands are smeared by 0.1 eV, and their lifetimes, which would smooth peaks and dips, are left out.", "A reflectance is a flat surface's at normal incidence, and the colour is that of its mirror reflection in daylight. They and ε are means over polarisations. The film is free-standing and has that mean ε, and the sunlight is AM1.5G. The sphere is far smaller than the wavelength, and a value for a range is a mean over photon energy.", "r²SCAN puts the filled d bands of Cu too high, so any transitions from them begin too low, in a true metal by some tenths of an eV.", "The lowest plasmon is taken as the first energy at which ε₁ rises through zero with an ε₂ under 2, or under 5 if that zero is sharp."], "values": {"unscreened_plasma_energy_of_free_electrons_eV": 5.35, "least_unscreened_plasma_energy_over_polarisations_eV": 5.0, "polarisation_of_plasmon_and_onset": "along c", "lowest_plasmon_eV": null, "interband_onset_eV": null, "reflectance_percent": {"450 nm": 55, "550 nm": 62, "633 nm": 69, "650 nm": 70}, "permittivity_at_633_nm": {"ε1": -11, "ε2": 12}, "interband_ε2": {"0.5 eV": 99, "0.75 eV": 86, "1 eV": 56, "1.25 eV": 27, "1.5 eV": 17, "2 eV": 12, "3 eV": 8.9, "5 eV": 5.8}, "plasmonic_quality_−ε1/ε2_at_633_nm": 0.93, "colour_CIELAB": {"L*": 83, "a*": 2, "b*": 6, "C*": 7}, "sunlight_absorbed_by_an_opaque_piece_percent": 28, "daylight_through_a_10_nm_film_percent": 33, "width_of_hyperbolic_range_eV": 0.0, "absorption_of_a_small_sphere_in_water_um2_per_um3": {"400 to 700 nm": 23, "700 to 1350 nm": 3.0}, "mean_interband_ε2_from_800_to_2500_nm": 56}, "structure": {"cell": {"a": 5.255, "b": 10.485, "c": 3.661}, "sites": [["Pd", "4g", 0.2287, 0.3806, 0], ["Cu", "2b", 0, 0, 0.5], ["Cu", "4g", 0.2278, 0.1306, 0], ["Cu", "4h", 0.0211, 0.7511, 0.5], ["Al", "2d", 0, 0.5, 0.5]], "relaxed_in": "r²SCAN", "starting_structure": "a calculated one from the Alexandria database"}, "ground_state": {"method": "r²SCAN", "program": "dft", "energy_above_hull_meV_per_atom": 35, "magnetic_order": "none"}, "notes_on_the_results": {"notes": ["The free electrons' plasma energy is 5.35 eV (5.0 along a, 5.3 along b and 5.7 along c). The plasmon is given for light polarised along c, where the crystal conducts best. That polarisation's ε₁ first rises through zero at 8.45 eV, but with an ε₂ of 2.9 that is too damped to count as a plasmon. With such a loss a zero counts only if its width is under a fifth of its energy, and this one's width is 7.56 eV. That polarisation has no plasmon up to 24 eV.", "For light polarised along c, the ε₂ of the transitions between bands is already over 1 at 0.3 eV, the lowest energy that is looked at, so no onset is given.", "At 633 nm, depending on the polarisation, it reflects 67% along a, 69% along b and 70% along c, a contrast of 4 points by the unrounded values.", "The absorption of a small sphere of it in water has no strong, clear peak between 0.5 and 5 eV, but rises to 74 μm² per μm³ by 5 eV. The sphere's plasmon needs ε₁ near −3.5 and a small ε₂."]}, "run_times": {"this_property": ["r²SCAN single point with independent-particle optics (16 atoms, 288 k-points, 144-point k-mesh for the optics, 221 bands, k·p interpolation between the k-points): 5.3 min on 4 vCPUs (Intel Xeon)."]}}